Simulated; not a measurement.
{"formula": "C4H9NOS2", "space_group": "P-1", "property": "relaxed structure and formation energy", "method": {"name": "r²SCAN+rVV10", "program": "dft", "known_error": "On molecular and organic crystals with hydrogen in our tests, none with a Hubbard U, it put 14 formation energies 0.1 eV per atom below their measured enthalpies, and made volumes 5% too small, on average. Its competing phases and elements may have used any of our builds. Put on one zero, their energies agreed within 0.13 meV per atom in nine of ten, but about one magnetic run in fifty ended in another state."}, "notes": ["DFT took every step of the relaxation. No distortion of lower symmetry was looked for, except any that an order of spins or orbitals brings, so the crystal may be unstable against one.", "The hull is built from a list of measured and predicted phases of these elements, in the same method. Most of those were relaxed by a learned potential and then loosely by DFT, which in a few left the potential's cell as it was.", "The formation energy leaves out zero-point energy, which matters with so much hydrogen.", "The cohesive energy is relative to free atoms, and not to free molecules.", "An organic compound can lie far above the hull and still keep, since its bonds change only over high barriers.", "The groups are judged by their atoms' distances, and leave out bonds to metals.", "A label such as C1 counts that element's sites, in the structure's order.", "The formation energy is relative to graphite, H₂ molecules, O₂ molecules, N₂ molecules and orthorhombic S₈.", "Our list of phases has no other structure of this formula, so none was compared.", "In a crystal of molecules, the gap in r²SCAN+rVV10 was typically 35 to 45% narrower than by G₀W₀ in our tests."], "structure": {"cell": {"a": 6.489, "b": 6.746, "c": 8.058, "alpha": 110.41, "beta": 94.05, "gamma": 94}, "sites": [["C", "2i", 0.0537, 0.4159, 0.2233], ["C", "2i", 0.1938, 0.2183, 0.4537], ["C", "2i", 0.2253, 0.3781, 0.1007], ["C", "2i", 0.4181, 0.0835, 0.2125], ["H", "2i", 0.0868, 0.5563, 0.845], ["H", "2i", 0.0983, 0.5563, 0.3423], ["H", "2i", 0.1366, 0.1699, 0.5592], ["H", "2i", 0.1797, 0.2429, 0.9773], ["H", "2i", 0.2556, 0.3853, 0.5094], ["H", "2i", 0.2595, 0.5208, 0.0684], ["H", "2i", 0.2922, 0.9949, 0.1097], ["H", "2i", 0.4067, 0.8479, 0.4477], ["H", "2i", 0.4431, 0.9999, 0.8127], ["O", "2i", 0.3008, 0.8741, 0.3648], ["N", "2i", 0.3635, 0.0922, 0.388], ["S", "2i", 0.0293, 0.8013, 0.7047], ["S", "2i", 0.4744, 0.342, 0.198]], "relaxed_in": "r²SCAN+rVV10", "before_relaxation": {"source": "a measured one from the Crystallography Open Database", "space_group": "P1", "cell": {"a": 6.599, "b": 6.91, "c": 8.26, "alpha": 109.84, "beta": 95.55, "gamma": 94.71}, "sites": [["C", "1a", 0, 0, 0], ["C", "1a", 0.0146, 0.1485, 0.648], ["C", "1a", 0.1604, 0.953, 0.8759], ["C", "1a", 0.2678, 0.7608, 0.3158], ["C", "1a", 0.4165, 0.5839, 0.5457], ["C", "1a", 0.4325, 0.7306, 0.2005], ["C", "1a", 0.6276, 0.4465, 0.3137], ["C", "1a", 0.8047, 0.282, 0.8858], ["H", "1a", 0.0514, 0.1455, 0.1218], ["H", "1a", 0.1004, 0.1865, 0.5538], ["H", "1a", 0.1394, 0.8145, 0.7848], ["H", "1a", 0.1434, 0.7805, 0.2368], ["H", "1a", 0.2714, 0.9425, 0.9278], ["H", "1a", 0.3234, 0.8835, 0.4268], ["H", "1a", 0.3974, 0.5545, 0.6318], ["H", "1a", 0.4304, 0.6435, 0.1358], ["H", "1a", 0.4624, 0.8575, 0.1688], ["H", "1a", 0.4754, 0.7425, 0.6068], ["H", "1a", 0.5234, 0.3925, 0.2358], ["H", "1a", 0.6134, 0.2245, 0.5468], ["H", "1a", 0.7054, 0.3805, 0.9218], ["H", "1a", 0.7684, 0.3925, 0.3038], ["H", "1a", 0.8324, 0.5085, 0.7338], ["H", "1a", 0.9334, 0.3815, 0.9758], ["H", "1a", 0.9714, 0.0355, 0.6208], ["H", "1a", 0.9744, 0.9475, 0.0808], ["O", "1a", 0.5092, 0.2444, 0.4643], ["O", "1a", 0.9241, 0.4824, 0.7339], ["N", "1a", 0.5805, 0.4596, 0.4859], ["N", "1a", 0.8511, 0.2716, 0.7123], ["S", "1a", 0.1941, 0.5609, 0.3935], ["S", "1a", 0.2405, 0.1654, 0.7997], ["S", "1a", 0.6826, 0.6963, 0.2923], ["S", "1a", 0.7525, 0.0317, 0.903]]}}, "values": {"formation_energy_eV_per_atom": -0.12, "energy_above_hull_meV_per_atom": 254, "cohesive_energy_eV_per_atom": 3.98, "band_gap_eV": 4.6, "gap_is_direct": false, "least_direct_gap_eV": 4.64, "density_g_per_cm3": 1.53, "volume_Å3_per_atom": 9.65, "magnetic_order": "none", "covalent_groups_of_non_metals_per_formula_unit": {"C4H9NOS2": 1}, "dimensions_of_bonding": 0, "is_polar": false, "nearest_neighbours_Å": {"H–O": 0.99, "C–H": 1.09, "O–N": 1.44, "C–S": 1.8}, "neighbours": {"C1 and C3": "2 H at 1.09 Å (108 to 109° apart), 1 C at 1.52 Å and 1 S at 1.82 Å (C–C–S 115 to 117°)", "C2 and C4": "2 H at 1.09 to 1.10 Å (109° apart), 1 N at 1.45 to 1.46 Å and 1 S at 1.80 to 1.83 Å (N–C–S 113 to 118°)", "H1, H2, H3, H4, H5, H6, H7 and H9": "1 C at 1.09 to 1.10 Å", "H8": "1 O at 0.99 Å, facing 1 N at 1.84 Å (O–H···N 157°)", "O": "1 H at 0.99 Å and 1 N at 1.44 Å", "N": "1 O at 1.44 Å and 2 C at 1.45 and 1.46 Å", "S1 and S2": "2 C at 1.80 to 1.83 Å (99 to 101° apart)"}, "lowest_mixture_of_other_formulas": [{"formula": "(NH4)2S5", "space_group": "P2_1/c", "share_of_atoms": 0.331, "formation_energy_eV_per_atom": -0.3, "structure_is_from": "the Materials Project"}, {"formula": "CH4", "space_group": "I-43m", "share_of_atoms": 0.221, "formation_energy_eV_per_atom": -0.258, "structure_is_from": "the Materials Project"}, {"formula": "C", "share_of_atoms": 0.191}, {"formula": "H2O", "space_group": "R-3", "share_of_atoms": 0.176, "formation_energy_eV_per_atom": -1.067, "structure_is_from": "the Materials Project"}, {"formula": "(NH4)2S", "space_group": "Fm-3m", "share_of_atoms": 0.081, "formation_energy_eV_per_atom": -0.377, "structure_is_from": "OQMD"}], "energy_above_that_mixture_meV_per_atom": 254}, "measured": ["The calculation began from the structure of COD 7225700 (Tulyabaev et al., CrystEngComm, 2016, doi:10.1039/C6CE00708B)."], "notes_on_the_results": {"notes": ["Its volume ends 6% smaller than in the measured structure from which it began. The calculation leaves out thermal and zero-point expansion.", "The crystal's relaxation began in space group P1 with 34 atoms in the primitive cell, and ended within 0.03 Å of the higher symmetry of space group P-1.", "The strongest bonds, judged by their lengths, form separate C₄H₉ONS₂ groups, and the shortest contact between those is H–N at 1.84 Å. Between atoms other than H it is O–N at 2.79 Å.", "No moments survive from a start with parallel spins.", "The band gap is indirect, from a point near k = (−0.19, 0.33, 0.02) to a point near k = (0.19, 0.33, 0.06). The least direct gap lies at a point near k = (−0.24, 0.17, 0.15). Here k is in the reciprocal axes of the conventional cell."]}, "run_times": {"relaxation_and_ground_state": ["The learned potential PET-MAD, first guess at the structure, which DFT may not use (34 atoms): 34 s on 4 vCPUs (AMD EPYC).", "r²SCAN+rVV10 single point, 2 runs (34 atoms, 32 k-points, spin-polarised): 16 to 18 s each on 16 vCPUs (AMD EPYC).", "r²SCAN+rVV10 relaxation, 7 runs (34 atoms): from 9 s (36 k-points, 2 steps) to 30 s (32 k-points, 16 steps) on 16 vCPUs (AMD EPYC), summing to 2.4 min.", "r²SCAN+rVV10 single point with band energies, 3 runs (34 atoms, 36 k-points): from 12 s (bands at 30 k-points) to 16 s (bands at 118 k-points) on 16 vCPUs (AMD EPYC), summing to 43 s.", "Together these used 60 vCPU-minutes."]}}